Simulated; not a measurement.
{"formula": "C17H17N3O3", "space_group": "P-1", "property": "Bader charges", "method": {"name": "r²SCAN+rVV10, with Bader's analysis of the density", "program": "our DFT code", "known_error": "In our tests on over 100 crystals, our DFT code's and VASP's mean charges of an element differed by 0.01 e in the median, and by about 0.3 e at most, in perchlorates, where our DFT code's match a calculation with all the electrons."}, "notes": ["Sites are numbered by element in the order of the structure's list, and are given only where an element's atoms differ by 0.05 e or more.", "A Bader charge is not an oxidation state: in a salt it's usually smaller, and in an alloy it also counts how the atoms share the space.", "Our own script averages the atoms' charges, and gives any maximum of the density on a bond between two like atoms of a non-metal or metalloid to those atoms.", "The remaining notes are on the crystal's structure and ground state.", "In a crystal of molecules, the gap in r²SCAN+rVV10 was typically 35 to 45% narrower than by G₀W₀ in our tests."], "structure": {"cell": {"a": 7.619, "b": 8.573, "c": 10.792, "alpha": 87.69, "beta": 85.12, "gamma": 88.98}, "sites": [["C", "2i", 0.005, 0.204, 0.43], ["C", "2i", 0.0335, 0.7393, 0.4512], ["C", "2i", 0.0508, 0.2865, 0.1017], ["C", "2i", 0.0943, 0.3437, 0.9656], ["C", "2i", 0.1132, 0.8966, 0.6147], ["C", "2i", 0.1914, 0.7864, 0.3844], ["C", "2i", 0.196, 0.0994, -0.002], ["C", "2i", 0.2459, 0.3817, 0.5503], ["C", "2i", 0.2416, 0.7282, 0.2578], ["C", "2i", 0.2933, 0.9589, 0.9598], ["C", "2i", 0.3002, 0.8867, 0.4397], ["C", "2i", 0.3255, 0.8332, 0.0442], ["C", "2i", 0.3375, 0.4696, 0.6437], ["C", "2i", 0.361, 0.9508, 0.8357], ["C", "2i", 0.4247, 0.7046, 1.0013], ["C", "2i", 0.4567, 0.8219, 0.7939], ["C", "2i", 0.4891, 0.6992, 0.8773], ["H", "2i", 0.0202, 0.6237, 0.0843], ["H", "2i", 0.091, 0.72, 0.8725], ["H", "2i", 0.0825, 0.9432, 0.7063], ["H", "2i", 0.1251, 0.2336, 0.374], ["H", "2i", 0.1071, 0.3612, 0.1673], ["H", "2i", 0.1893, 0.4385, 0.956], ["H", "2i", 0.2146, 0.9541, 0.1901], ["H", "2i", 0.2367, 0.4492, 0.4627], ["H", "2i", 0.2702, 0.5807, 0.6625], ["H", "2i", 0.311, 0.2692, 0.531], ["H", "2i", 0.3394, 0.4006, 0.7309], ["H", "2i", 0.3364, 0.0475, 0.7716], ["H", "2i", 0.4238, 0.9236, 0.3902], ["H", "2i", 0.4532, 0.6112, 0.0668], ["H", "2i", 0.4736, 0.4925, 0.6094], ["H", "2i", 0.4322, 0.4, 0.1548], ["H", "2i", 0.5053, 0.8177, 0.6969], ["O", "2i", 0.0705, 0.3522, 0.6068], ["O", "2i", 0.1777, 0.2096, 0.9064], ["O", "2i", 0.2606, 0.5884, 0.2387], ["N", "2i", 0.1301, 0.1296, 0.108], ["N", "2i", 0.2651, 0.8455, 0.169], ["N", "2i", 0.2644, 0.9422, 0.5531]], "relaxed_in": "r²SCAN+rVV10", "starting_structure": "a measured one from the Crystallography Open Database"}, "values": {"mean_charges_e": {"C": 0.35, "H": 0.09, "O": -1.17, "N": -1.3}, "charges_of_unlike_sites_e": {"C1": -0.02, "C2": 0.59, "C3": 0.32, "C4": 0.42, "C5": 0.56, "C6": -0.04, "C7": 1.29, "C8": 0.43, "C9": 1.53, "C10": 0.01, "C11": 0.56, "C12": 0.41, "C13": -0.01, "C14": -0.03, "C15": -0.02, "C16": -0.02, "C17": -0.04, "H1": 0.06, "H2": 0.04, "H3": 0.08, "H4": 0.08, "H5": 0.06, "H6": 0.04, "H7": 0.5, "H8": 0.05, "H9": 0.03, "H10": 0.04, "H11": 0.03, "H12": 0.09, "H13": 0.08, "H14": 0.08, "H15": 0.03, "H16": 0.09, "H17": 0.06, "O1": -1.15, "O2": -1.12, "O3": -1.23, "N1": -1.25, "N2": -1.35, "N3": -1.3}, "mean_basin_volumes_Å3": {"C": 9.0, "H": 6.2, "O": 15.5, "N": 14.8}}, "ground_state": {"method": "r²SCAN+rVV10", "program": "our DFT code", "energy_above_hull_meV_per_atom": 210, "magnetic_order": "none"}, "run_times": {"this_property": ["Our DFT code, r²SCAN+rVV10 single point with Bader charges (80 atoms, 60 k-points): 62 s on 16 vCPUs (Intel Xeon)."]}}